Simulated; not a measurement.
{"formula": "Ca5Ti2N6", "space_group": "C2/c", "property": "electric field gradients and quadrupole couplings", "method": {"name": "r²SCAN", "program": "dft", "known_error": "In our tests on 74 crystals, 83 quadrupole couplings of various elements lay typically 10% from the measured ones, and within 25% four times in five, though small ones can be far off."}, "notes": ["The gradients are for atoms at rest. Vzz is the tensor's principal value of largest size. A coupling is the size of eQVzz/h, for the isotope's tabulated quadrupole moment Q (Stone, IAEA, INDC(NDS)-0833, 2021). A site's number counts its element's sites in the structure's order.", "The remaining notes are on the crystal's structure and ground state.", "The gap in r²SCAN is typically 20 to 30% too narrow, by our tests."], "caution": "Some of these results are doubtful; see the notes after them.", "structure": {"cell": {"a": 10.241, "b": 6.499, "c": 12.826, "beta": 103.5}, "sites": [["Ca", "4e", 0, 0.158, 0.25], ["Ca", "8f", 0.0282, 0.2439, 0.0069], ["Ca", "8f", 0.1564, 0.3526, 0.7258], ["Ti", "8f", 0.2254, 0.41, 0.4313], ["N", "8f", 0.0499, 0.4908, 0.8761], ["N", "8f", 0.1427, 0.0009, 0.6425], ["N", "8f", 0.2102, 0.1151, 0.4144]], "relaxed_in": "r²SCAN", "starting_structure": "a calculated one from the Materials Project"}, "values": {"sites": {"Ca1": {"Vzz_1e21_V_per_m2": 2.3, "asymmetry": 0.93, "isotope": "43Ca", "quadrupole_coupling_size_MHz": 2.27, "highest_NQR_line_MHz": 0.441}, "Ca2": {"Vzz_1e21_V_per_m2": -5.21, "asymmetry": 0.6, "isotope": "43Ca", "quadrupole_coupling_size_MHz": 5.14, "highest_NQR_line_MHz": 1.06}, "Ca3": {"Vzz_1e21_V_per_m2": 4.68, "asymmetry": 0.2, "isotope": "43Ca", "quadrupole_coupling_size_MHz": 4.62, "highest_NQR_line_MHz": 0.986}, "Ti": {"Vzz_1e21_V_per_m2": 6.86, "asymmetry": 0.21, "isotope": "49Ti", "quadrupole_coupling_size_MHz": 41.0, "highest_NQR_line_MHz": 8.74}, "N1": {"Vzz_1e21_V_per_m2": -2.77, "asymmetry": 0.6, "Vzz_axis": "towards a neighbouring Ti", "isotope": "14N", "quadrupole_coupling_size_MHz": 1.37, "highest_NQR_line_MHz": 1.23}, "N2": {"Vzz_1e21_V_per_m2": -2.64, "asymmetry": 0.24, "Vzz_axis": "towards a neighbouring Ti", "isotope": "14N", "quadrupole_coupling_size_MHz": 1.3, "highest_NQR_line_MHz": 1.06}, "N3": {"Vzz_1e21_V_per_m2": -1.54, "asymmetry": 0.9, "Vzz_axis": "towards a neighbouring Ti", "isotope": "14N", "quadrupole_coupling_size_MHz": 0.763, "highest_NQR_line_MHz": 0.745}}}, "ground_state": {"method": "r²SCAN", "program": "dft", "energy_above_hull_meV_per_atom": 71, "magnetic_order": "none"}, "notes_on_the_results": {"notes": ["By Löwdin's projections, N1's p orbital along the axis of Vzz holds 1.46 electrons, and the two across it 1.43 each on average; N2's p orbital along the axis of Vzz holds 1.46 electrons, and the two across it 1.44 each on average; N3's p orbital along the axis of Vzz holds 1.43 electrons, and the two across it 1.41 each on average. These counts move charge from anions to cations, so they compare only between sites with like neighbours, and to about 0.03 electron. In our tests an imbalance of under 0.2 electron followed the gradient poorly.", "Where the asymmetry is near 1, Vzz's sign and axis say little.", "The remaining notes are on the crystal's structure and ground state.", "Another structure of this formula, one built by analogy with a form of Ba₅Ti₂N₆, in space group P-1, lies 61 meV per atom below the crystal."]}, "run_times": {"this_property": ["r²SCAN single point with electric field gradients (26 atoms, 100 k-points): 9 s on 16 vCPUs (AMD EPYC).", "r²SCAN single point (26 atoms, 100 k-points): 15 s on 16 vCPUs (AMD EPYC).", "Together these used 6.4 vCPU-minutes."]}}